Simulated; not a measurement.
{"formula": "Zr3Pt3ZnIn2", "space_group": "Amm2", "property": "relaxed structure and formation energy", "method": {"name": "r²SCAN", "program": "dft", "known_error": "On alloys and other crystals with few anions or none in our tests, it missed measured formation enthalpies by 0.05 eV per atom and volumes by 1.5% on average. Its competing phases and elements may have used any of our builds. Put on one zero, their energies agreed within 0.13 meV per atom in nine of ten, but about one magnetic run in fifty ended in another state."}, "notes": ["A learned potential took the relaxation's first steps, and DFT finished it. No distortion of lower symmetry was looked for, except any that an order of spins or orbitals brings, so the crystal may be unstable against one.", "The values with spin–orbit coupling rest on a further run, with no atom moved. All the others leave it out.", "The hull is built from a list of measured and predicted phases of these elements, in the same method. Most of those were relaxed by a learned potential and then loosely by DFT, which in a few left the potential's cell as it was.", "In our tests the cohesive energies of 22 transition metals missed by 0.4 eV per atom on average, and a compound carries its elements' errors in proportion.", "The states at the Fermi level are averaged over about 0.1 eV.", "A label such as Zr1 counts that element's sites, in the structure's order.", "Our list of phases has no other structure of this formula, so none was compared."], "values": {"formation_energy_eV_per_atom": -0.922, "energy_above_hull_meV_per_atom": 4, "cohesive_energy_eV_per_atom": 5.41, "band_gap_eV": 0.0, "states_at_fermi_level_per_eV_per_atom": 0.32, "unenhanced_sommerfeld_coefficient_mJ_per_K2_per_mol_of_atoms": 0.75, "density_g_per_cm3": 11.3, "volume_Å3_per_atom": 18.84, "magnetic_order": "none", "formation_energy_with_spin_orbit_eV_per_atom": -0.919, "band_gap_with_spin_orbit_eV": 0.0, "states_at_fermi_level_with_spin_orbit_per_eV_per_atom": 0.29, "dimensions_of_bonding": 3, "is_polar": true, "nearest_neighbours_Å": {"Pt–Zn": 2.59, "Pt–In": 2.72, "Zr–Pt": 2.78}, "neighbours": {"Zr1": "5 Pt (4 at 2.86 and 1 at 3.21 Å), 2 Zn at 2.92 Å, 4 In at 3.20 Å and 2 Zr at 3.54 Å", "Zr2": "5 Pt (2 at 2.78, 1 at 2.82 and 2 at 3.02 Å), 2 Zn at 3.07 Å, 4 In (2 at 3.12 and 2 at 3.19 Å) and 2 Zr at 3.54 Å", "Pt1": "2 Zn at 2.59 Å, 4 In at 2.72 Å and 3 Zr (2 at 2.82 and 1 at 3.21 Å)", "Pt2": "1 Zn at 2.68 Å, 2 In at 2.78 and 2.79 Å and 6 Zr (2 at 2.78, 2 at 2.86 and 2 at 3.02 Å)", "Zn": "4 Pt (2 at 2.59 and 2 at 2.68 Å) and 6 Zr (2 at 2.92 and 4 at 3.07 Å)", "In": "4 Pt (2 at 2.72, 1 at 2.78 and 1 at 2.79 Å) and 6 Zr (2 at 3.12, 2 at 3.19 and 2 at 3.20 Å)"}, "shortest_distances_of_other_pairs_Å": {"In–In": 3.42, "Zn–In": 3.49, "Pt–Pt": 3.54, "Zn–Zn": 3.54}, "lowest_mixture_of_other_formulas": [{"formula": "ZrPtIn", "space_group": "P-62c", "share_of_atoms": 0.667, "formation_energy_eV_per_atom": -0.932, "structure_is_by_analogy": true}, {"formula": "ZrPtZn", "space_group": "Cmcm", "share_of_atoms": 0.333, "formation_energy_eV_per_atom": -0.914, "structure_is_from": "Alexandria"}], "energy_above_that_mixture_meV_per_atom": 4}, "structure": {"cell": {"a": 3.541, "b": 12.916, "c": 7.417}, "sites": [["Zr", "2a", 0, 0, 0], ["Zr", "4d", 0, 0.1903, 0.3807], ["Pt", "2a", 0, 0, 0.5675], ["Pt", "4e", 0.5, 0.1648, 0.0942], ["Zn", "2b", 0.5, 0, 0.3132], ["In", "4e", 0.5, 0.1324, 0.7241]], "relaxed_in": "r²SCAN", "before_relaxation": {"source": "a calculated one from the Open Quantum Materials Database", "space_group": "Amm2", "cell": {"a": 3.557, "b": 12.999, "c": 7.474}, "sites": [["Zr", "2a", 0, 0, 0], ["Zr", "4d", 0, 0.1908, 0.3811], ["Pt", "2a", 0, 0, 0.5681], ["Pt", "4e", 0.5, 0.165, 0.0939], ["Zn", "2b", 0.5, 0, 0.3125], ["In", "4e", 0.5, 0.1322, 0.7238]]}}, "notes_on_the_results": {"notes": ["The formation energy is relative to ω-Zr (lower in r²SCAN than its usual form), fcc Pt, hcp Zn and tetragonal In.", "No lower state came from starting with parallel spins."]}, "run_times": {"relaxation_and_ground_state": ["The learned potential PET-MAD, first guess at the structure, which DFT may not use (9 atoms): 13 s on 4 vCPUs (AMD EPYC).", "r²SCAN single point, 5 runs (9 atoms): from 14 s (192 k-points, light settings) to 27 s (540 k-points) on 4 vCPUs (AMD EPYC), summing to 1.8 min.", "r²SCAN relaxation, 2 runs (9 atoms, 5 steps): 14 s (210 k-points) and 61 s (540 k-points) on 16 vCPUs (AMD EPYC).", "r²SCAN single point with band energies (9 atoms, 256 k-points, bands at 226 k-points): 18 s on 16 vCPUs (AMD EPYC).", "r²SCAN single point with density of states (9 atoms, 128 k-points, 1,024-point k-mesh for the density of states): 13 s on 16 vCPUs (AMD EPYC).", "r²SCAN+SOC single point with density of states (9 atoms, 128 k-points, 1,024-point k-mesh for the density of states): 43 s on 16 vCPUs (AMD EPYC).", "Together these used 48 vCPU-minutes."]}}